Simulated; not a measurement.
{"formula": "Sr2Pd4BiSb3", "space_group": "P-4m2", "property": "relaxed structure and formation energy", "method": {"name": "r²SCAN", "program": "our DFT code", "known_error": "On compounds other than oxides and halides in our tests, it missed measured formation enthalpies by 0.06 eV per atom and volumes by 1.6% on average. Its competing phases and elements may have used any of our builds. Put on one zero, their energies agreed within 0.13 meV per atom in nine of ten, but about one magnetic run in fifty ended in another state."}, "notes": ["A learned potential took the relaxation's first steps, and DFT finished it. No distortion of lower symmetry was looked for, except any that an order of spins or orbitals brings, so the crystal may be unstable against one.", "The values with spin–orbit coupling rest on a further run, with no atom moved. All the others leave it out. In our tests on six compounds, our DFT code and VASP differed by 0.01 eV per atom on average in the coupling's effect on the formation energy.", "The hull is built from a list of measured and predicted phases of these elements, in the same method. Most of those were relaxed by a learned potential and then loosely by DFT, which in a few left the potential's cell as it was.", "In our tests the cohesive energies of 22 transition metals missed by 0.4 eV per atom on average, and a compound carries its elements' errors in proportion.", "Without spin–orbit coupling, which lowers free atoms of Tl, Pb, Bi and Po, the cohesive energy is too high.", "The states at the Fermi level are averaged over about 0.1 eV.", "A label such as Pd1 counts that element's sites, in the structure's order.", "Our list of phases has no other structure of this formula, so none was compared."], "structure": {"cell": {"a": 4.692, "c": 10.875}, "sites": [["Sr", "2g", 0, 0.5, 0.2363], ["Pd", "1a", 0, 0, 0], ["Pd", "1b", 0.5, 0.5, 0], ["Pd", "2g", 0, 0.5, 0.6351], ["Bi", "1c", 0.5, 0.5, 0.5], ["Sb", "1d", 0, 0, 0.5], ["Sb", "2g", 0, 0.5, 0.8765]], "relaxed_in": "r²SCAN", "before_relaxation": {"source": "a calculated one from the Alexandria database", "space_group": "P-4m2", "cell": {"a": 4.734, "c": 10.92}, "sites": [["Sr", "2g", 0, 0.5, 0.235], ["Pd", "1a", 0, 0, 0], ["Pd", "1b", 0.5, 0.5, 0], ["Pd", "2g", 0, 0.5, 0.6363], ["Bi", "1c", 0.5, 0.5, 0.5], ["Sb", "1d", 0, 0, 0.5], ["Sb", "2g", 0, 0.5, 0.8775]]}}, "values": {"formation_energy_eV_per_atom": -0.79, "energy_above_hull_meV_per_atom": 0, "cohesive_energy_eV_per_atom": 3.78, "band_gap_eV": 0.0, "states_at_fermi_level_per_eV_per_atom": 0.39, "unenhanced_sommerfeld_coefficient_mJ_per_K2_per_mol_of_atoms": 0.92, "density_g_per_cm3": 8.15, "volume_Å3_per_atom": 23.94, "magnetic_order": "none", "formation_energy_with_spin_orbit_eV_per_atom": -0.774, "band_gap_with_spin_orbit_eV": 0.0, "states_at_fermi_level_with_spin_orbit_per_eV_per_atom": 0.41, "dimensions_of_bonding": 3, "is_polar": false, "nearest_neighbours_Å": {"Pd–Sb": 2.63, "Pd–Bi": 2.77, "Sr–Pd": 3.48}, "neighbours": {"Sr": "8 Pd (4 at 3.48 and 4 at 3.60 Å), 6 Sb (4 at 3.54 and 2 at 3.71 Å) and 2 Bi at 3.71 Å [1 more Sb at 3.91 Å]", "Pd1 and Pd2": "4 Sb at 2.70 Å, 4 Pd at 3.32 Å and 4 Sr at 3.48 Å", "Pd3": "3 Sb (1 at 2.63 and 2 at 2.77 Å), 2 Bi at 2.77 Å and 4 Sr at 3.60 Å", "Bi": "4 Pd at 2.77 Å, 4 Sb at 3.32 Å and 4 Sr at 3.71 Å [distorted cuboctahedron]", "Sb1": "4 Pd at 2.77 Å, 4 Bi at 3.32 Å and 4 Sr at 3.71 Å [distorted cuboctahedron]", "Sb2": "5 Pd (1 at 2.63 and 4 at 2.70 Å) and 4 Sr at 3.54 Å [1 more Sr at 3.91 Å]"}, "lowest_mixture_of_other_formulas": [{"formula": "SrPd2Sb2", "space_group": "P4/nmm", "share_of_atoms": 0.625, "formation_energy_eV_per_atom": -0.828, "structure_is_from": "the Materials Project"}, {"formula": "Sr2Pd3Bi4", "space_group": "I4/mmm", "share_of_atoms": 0.225, "formation_energy_eV_per_atom": -0.656, "structure_is_by_analogy": true}, {"formula": "SrPd3Sb2", "space_group": "C2/m", "share_of_atoms": 0.15, "formation_energy_eV_per_atom": -0.769, "structure_is_from": "Alexandria"}], "energy_above_that_mixture_meV_per_atom": -9}, "notes_on_the_results": {"notes": ["The formation energy is relative to fcc Sr (ferromagnetic in r²SCAN, unlike the real metal; the moments lower that metal by about 8 meV per Sr atom), fcc Pd (ferromagnetic in r²SCAN, unlike the real metal; the moments lower that metal by about 10 meV per Pd atom), rhombohedral Bi and rhombohedral Sb.", "The relaxed crystal is itself among the listed phases, one from Alexandria.", "No lower state came from starting with parallel or opposed spins."]}, "run_times": {"relaxation_and_ground_state": ["The learned potential PET-MAD, first guess at the structure, which DFT may not use (10 atoms): 15 s on 4 vCPUs (AMD EPYC).", "Our DFT code, r²SCAN single point, 8 runs: from 12 s (10 atoms, 128 k-points, light settings) to 50 s (20 atoms, 64 k-points, spin-polarised, light settings) on 4 vCPUs (AMD EPYC), summing to 3.0 min.", "Our DFT code, r²SCAN single point, 2 runs (20 atoms, 64 k-points, spin-polarised, light settings): 25 to 27 s each on 16 vCPUs (AMD EPYC).", "Our DFT code, r²SCAN relaxation (10 atoms, 192 k-points, 4 steps): 10 s on 16 vCPUs (AMD EPYC).", "Our DFT code, r²SCAN single point with band energies (10 atoms, 196 k-points, bands at 111 k-points): 16 s on 16 vCPUs (AMD EPYC).", "Our DFT code, r²SCAN single point with density of states (10 atoms, 72 k-points, 576-point k-mesh for the density of states): 26 s on 4 vCPUs (AMD EPYC).", "Our DFT code, r²SCAN+SOC single point with density of states (10 atoms, 72 k-points, 576-point k-mesh for the density of states): 32 s on 16 vCPUs (AMD EPYC).", "Together these used 44 vCPU-minutes."]}}